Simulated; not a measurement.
{"formula": "Ca3AgZn3", "space_group": "C2/m", "property": "optical response and colour of a metal", "method": {"name": "r²SCAN", "program": "dft", "known_error": "In our tests on 21 metals, its reflectance near 633 nm missed the measured one by 4 percentage points in the median, but by 19 to 28 in copper, TiN and AuAl₂, and in an earlier test by 38 in VN."}, "notes": ["The spectrum is that of independent particles, without local fields or spin–orbit coupling. The free electrons' damping isn't calculated, but taken as 0.1 eV. The transitions between bands are smeared by 0.1 eV, and their lifetimes, which would smooth peaks and dips, are left out.", "A reflectance is a flat surface's at normal incidence, and the colour is that of its mirror reflection in daylight. They and ε are means over polarisations. The film is free-standing and has that mean ε, and the sunlight is AM1.5G. The sphere is far smaller than the wavelength, and a value for a range is a mean over photon energy.", "The lowest plasmon is taken as the first energy at which ε₁ rises through zero with an ε₂ under 2, or under 5 if that zero is sharp. The strongest peak of energy loss can lie far higher. Over 8 eV ε₁ often grazes zero, so the plasmon can be many eV wide, and another zero could have counted. Its energy hasn't been tested against measurement."], "values": {"unscreened_plasma_energy_of_free_electrons_eV": 4.01, "least_unscreened_plasma_energy_over_polarisations_eV": 2.92, "polarisation_of_plasmon_and_onset": "in the direction in which the crystal conducts best", "lowest_plasmon_eV": 10.64, "interband_onset_eV": null, "reflectance_percent": {"450 nm": 68, "550 nm": 71, "633 nm": 74, "650 nm": 74}, "permittivity_at_633_nm": {"ε1": -12, "ε2": 9.3}, "interband_ε2": {"0.5 eV": 93, "0.75 eV": 52, "1 eV": 30, "1.25 eV": 23, "1.5 eV": 16, "2 eV": 8.7, "3 eV": 3.5, "5 eV": 3.3}, "plasmonic_quality_−ε1/ε2_at_633_nm": 1.3, "colour_CIELAB": {"L*": 88, "a*": 1, "b*": 3, "C*": 3}, "sunlight_absorbed_by_an_opaque_piece_percent": 25, "daylight_through_a_10_nm_film_percent": 41, "width_of_hyperbolic_range_eV": 0.0, "absorption_of_a_small_sphere_in_water_um2_per_um3": {"400 to 700 nm": 34, "700 to 1350 nm": 3.7}, "mean_interband_ε2_from_800_to_2500_nm": 38}, "structure": {"cell": {"a": 10.956, "b": 4.405, "c": 14.998, "beta": 109.3}, "sites": [["Ca", "4i", 0.0351, 0, 0.3842], ["Ca", "4i", 0.1087, 0, 0.9225], ["Ca", "4i", 0.2519, 0, 0.2328], ["Ag", "4i", 0.256, 0, 0.6032], ["Zn", "4i", 0.3741, 0, 0.4599], ["Zn", "4i", 0.4038, 0, 0.9227], ["Zn", "4i", 0.4532, 0, 0.7682]], "relaxed_in": "r²SCAN", "starting_structure": "a calculated one from the Alexandria database"}, "ground_state": {"method": "r²SCAN", "program": "dft", "energy_above_hull_meV_per_atom": 31, "magnetic_order": "none"}, "notes_on_the_results": {"notes": ["The free electrons' plasma energy is 4.01 eV (4.5 along b, 4.4 nearly perpendicular to the ab plane and 2.9 at 6° from a). The plasmon is given for light polarised in the direction in which the crystal conducts best. That polarisation's ε₁ first rises through zero at 4.12 eV, but with an ε₂ of 2.2 that is too damped to count as a plasmon. With such a loss a zero counts only if its width is under a fifth of its energy, and this one's width is 1.18 eV. The lowest zero that is sharp, or has little loss, is the plasmon at 10.64 eV.", "Up to 8 eV, the mean ε₂ of the transitions between bands has a local peak of 4.3 at 5.7 eV. For light polarised in the direction in which the crystal conducts best, the ε₂ of the transitions between bands is already over 1 at 0.3 eV, the lowest energy that is looked at, so no onset is given. A clear window, in which it stays under 1 just above the plasmon, is looked for only where the plasmon lies under 5 eV.", "At 633 nm, depending on the polarisation, the reflectance runs from 72 to 75%, a contrast of 3 points.", "Between 0.5 and 5 eV, a small sphere of it in water absorbs with its most prominent peak at 3.44 eV, where its cross-section for each volume is 141 μm² per μm³ and ε is −3.4 + 2.2i for the polarisation that absorbs most. The sphere's plasmon needs ε₁ near −3.5 and a small ε₂.", "From 4.12 eV to 4.84 eV, ε₁ is negative for one polarisation and positive for another, and that is the widest of several such stretches. But to count as hyperbolic it has to be larger in size than ε₂ in both, and no such range is 0.05 eV wide. Within that stretch it comes nearest at 4.44 eV, where ε is −1.0 + 2.4i at 4° from a and 0.98 + 3.1i along b."]}, "run_times": {"this_property": ["r²SCAN single point with independent-particle optics (14 atoms, 200 k-points, 100-point k-mesh for the optics, 213 bands, k·p interpolation between the k-points): 69 s on 16 vCPUs (AMD EPYC)."]}}